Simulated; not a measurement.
{"material": "amorphous SiO₂/largely crystalline HfO₂ with an oxide layer of 75% In and 25% Ho", "family": "dipole layers between amorphous silica and largely crystalline hafnia", "design": {"dopant": "Ho", "codopant": "In", "share": 75}, "added_cations_1e14_per_cm2": {"Ho": 1.81, "In": 5.44}, "method": "Learned potentials made this structure. NEP89 quenched the two films, and PET-MAD relaxed them, and then, with every mass set to 25 u, melted the middle of the stack at 5000 K, held it at 3200 K for 4.5 ps, cooled it to 1400 K in 9 ps and then to 100 K, and relaxed it. r²SCAN in our DFT code at 500 eV (PAW, Γ point, dipole correction) then relaxed it for up to 12 steps, towards 0.12 eV/Å. Atoms tagged 0 stayed where the potentials put them, and those tagged 2 moved as one body. The undoped stacks' and crystalline oxides' values were calculated beforehand in our DFT code, with the same PAW files. A threshold shift is the vacuum step of a blank, which is the same stack with a layer of HfO₂, less this stack's. The learned potential is poor for open 4f shells, so it melted Y in place of Ho, and only the DFT relaxation tells the two apart. There Ho is trivalent, with its 4f electrons held in the core, so their levels are left out of the gap.", "check_against_measurements": "This method missed its check: for six elements, differences between mean shifts were 0.32 V off, where 0.25 was allowed and predicting no change gives 0.44. That supports a large change's direction, and not its size. The other quantities are unchecked. No measured shift was compared for Ho. No measured shift was compared for In.", "limits": "There is no silicon channel, gate metal or fixed charge, and the layer was put at the interface by hand. The potentials have no explicit long-range electrostatics. PET-MAD's energies favour large dipoles more than r²SCAN's do, so it probably exaggerates differences between layers. The slab's free faces can set its gap. The melt's height is fixed by an assumed volume for each oxide, which the added thickness mostly repeats.", "note": "This is one small glass. Its step scatters from glass to glass by 0.6 to 1.2 V, depending on the layer, so only the mean of many is a prediction. A state's shares are as our DFT code divides it among the atoms, and another division would give other shares.", "caution": "Some of these results are doubtful; see the notes after them.", "zero_of_the_shifts": "The blank only adds HfO₂ to HfO₂, which should shift nothing, yet its vacuum step lies 0.26 ± 0.05 V from that of the stack with no layer, for an unknown cause. So the zero of these shifts is unsure by about that much, and those from the blank were mostly more negative than the measured ones. This layer's mean shift is negative from the blank and positive from the stack with no layer, so the calculation doesn't show which way it moves a threshold.", "threshold_shift_of_all_cells_V": {"mean": -0.193, "standard_error": 0.067, "cells": 126, "mean_from_the_stack_with_no_layer": 0.059}, "r2SCAN": {"vacuum_step_hafnia_less_silica_eV": -1.344, "slab_gap_eV": 3.551, "highest_filled_state_shares": {"O": 0.95, "Si": 0.0, "Hf": 0.03, "Ho": 0.0, "In": 0.01}, "lowest_empty_state_shares": {"O": 0.57, "Si": 0.06, "Hf": 0.02, "Ho": 0.01, "In": 0.33}, "threshold_shift_V": -0.433, "largest_force_left_eV_per_angstrom": 0.095, "dopants": {"Ho": {"effective_coordination_number": 5.6, "oxygen_bond_angstrom": 2.222, "share_of_its_oxygens_on_Si": 0.58, "share_of_its_oxygens_on_Hf": 0.5}, "In": {"effective_coordination_number": 5.05, "oxygen_bond_angstrom": 2.147, "share_of_its_oxygens_on_Si": 0.61, "share_of_its_oxygens_on_Hf": 0.39}}, "Si_O_Si_bridges": 39, "oxygens_on_one_Si": 18, "O_O_bonds": 0}, "structure_from_the_learned_potentials": {"cell_angstrom": [10.5, 10.5, 30.0], "elements": "O O Si O Si Si Si O O O O Si O O O O O O O Si O Si O Si O Si Si O O Si O Si O O O O O Si O O Si O Si Si O O Si O O O O Si Si O O O Si O Si O O O O O O O O Si O Si Si O O O O O Hf O O Hf Hf Hf O O Hf O O O O O Hf O O Hf Hf Hf Hf O O O O O Hf O Hf O O O Hf O O O O O O O Hf Hf Hf Hf Hf O Hf Hf O O O O O O Hf O O Hf O O O Hf O O Hf O O O Ho O In O In O O In Ho In O O O O O O In In O O", "tags": "10101110010010010110101010010010010000111011101000000100111001110110001011212111111121122221121212111121122121122222111111212111111121111221111111111111111111111111", "positions_angstrom": [[3.66, 1.238, 10.293], [4.858, 1.587, 7.944], [4.764, 6.544, 9.864], [4.294, 5.002, 7.022], [1.588, 2.263, 12.431], [3.705, 0.451, 11.72], [3.184, 5.953, 14.887], [9.667, 4.363, 6.426], [8.791, 8.791, 8.57], [2.723, 1.171, 12.782], [9.619, 6.216, 8.089], [8.195, 3.984, 7.047], [3.728, 5.471, 10.559], [8.882, 0.385, 5.475], [7.023, 5.058, 6.691], [9.565, 3.206, 10.708], [2.601, 3.229, 6.21], [5.191, 0.788, 12.441], [8.629, 1.427, 12.336], [2.325, 1.642, 6.311], [9.071, 6.061, 15.133], [7.65, 1.052, 6.321], [3.834, 7.455, 14.926], [9.894, 7.629, 8.826], [5.694, 9.123, 13.855], [5.708, 5.776, 7.279], [1.197, 8.036, 6.55], [0.167, 5.659, 12.359], [0.794, 8.129, 8.148], [0.125, 5.529, 6.996], [5.512, 7.059, 11.267], [8.999, 10.402, 8.575], [2.305, 1.253, 7.914], [3.301, 5.827, 13.157], [0.942, 1.291, 5.568], [7.701, 0.554, 7.873], [5.988, 5.991, 8.866], [3.509, 1.893, 8.821], [3.522, 9.372, 11.655], [8.702, 7.344, 12.814], [3.612, 4.662, 11.989], [0.524, 9.231, 5.698], [3.578, 0.999, 16.36], [5.576, 0.216, 14.018], [0.56, 2.686, 13.578], [8.339, 3.732, 8.644], [9.025, 7.575, 14.453], [3.242, 3.494, 8.83], [4.696, 9.592, 7.387], [5.389, 7.23, 6.617], [7.774, 2.646, 6.268], [4.857, 0.524, 6.686], [4.173, 8.086, 7.294], [8.374, 5.57, 10.923], [3.883, 7.493, 8.788], [3.593, 0.827, 5.702], [8.283, 4.034, 10.218], [6.889, 1.104, 14.242], [9.58, 6.534, 11.655], [1.544, 5.079, 7.656], [6.196, 0.616, 5.787], [0.736, 1.454, 11.3], [5.021, 4.039, 12.494], [10.063, 7.465, 10.426], [0.556, 6.672, 5.929], [9.167, 0.53, 10.026], [2.399, 3.607, 11.942], [10.387, 0.167, 6.055], [2.803, 8.039, 6.434], [2.924, 4.26, 7.425], [9.648, 1.63, 11.097], [10.269, 0.291, 7.665], [5.018, 2.844, 21.29], [8.439, 1.164, 21.794], [6.118, 4.583, 22.701], [0.545, 8.493, 20.254], [1.843, 6.329, 23.678], [5.083, 6.263, 21.004], [6.187, 1.064, 19.075], [2.018, 6.652, 19.538], [5.695, 6.206, 18.83], [0.388, 1.751, 16.719], [2.588, 2.732, 21.82], [8.487, 7.945, 21.743], [9.528, 1.08, 23.456], [5.327, 4.108, 18.649], [8.087, 4.374, 17.892], [6.116, 1.082, 22.709], [8.314, 2.83, 23.803], [3.173, 8.081, 23.64], [7.006, 6.335, 22.083], [3.241, 8.312, 19.911], [0.729, 10.435, 17.691], [1.843, 9.826, 23.682], [4.047, 8.129, 21.799], [7.006, 2.832, 22.084], [1.682, 2.587, 19.936], [8.312, 6.325, 23.798], [1.66, 5.877, 15.326], [10.245, 3.109, 19.77], [0.534, 0.794, 20.144], [10.394, 6.103, 19.477], [9.53, 4.581, 23.443], [3.498, 10.252, 17.461], [6.709, 2.708, 18.043], [3.169, 1.078, 23.629], [0.092, 2.823, 22.74], [1.686, 7.94, 18.016], [7.006, 9.832, 22.086], [8.524, 4.668, 21.704], [2.626, 6.444, 21.738], [8.312, 9.826, 23.809], [0.091, 6.328, 22.742], [0.09, 9.826, 22.751], [6.116, 8.082, 22.71], [0.803, 4.576, 24.516], [4.01, 4.545, 21.733], [4.092, 1.05, 21.788], [5.117, 10.016, 18.675], [8.962, 4.652, 19.629], [3.567, 4.07, 17.593], [7.67, 2.906, 20.075], [9.528, 8.081, 23.452], [9.205, 8.003, 19.744], [3.171, 4.582, 23.628], [9.165, 8.54, 17.809], [8.169, 9.812, 20.14], [2.752, 9.825, 21.894], [6.189, 9.95, 16.879], [3.906, 4.785, 15.753], [7.44, 4.86, 15.72], [5.187, 9.826, 21.012], [0.803, 1.081, 24.525], [9.051, 1.196, 19.84], [6.385, 6.127, 14.378], [4.371, 0.535, 15.022], [7.937, 8.475, 15.23], [1.842, 2.828, 23.676], [0.802, 8.075, 24.523], [7.56, 6.341, 19.942], [1.795, 9.807, 19.323], [8.667, 1.42, 17.886], [5.698, 8.128, 18.598], [2.657, 4.472, 20.001], [5.857, 7.932, 15.851], [10.494, 8.225, 14.66], [6.713, 5.48, 12.47], [9.833, 3.27, 15.817], [8.932, 2.01, 14.319], [1.782, 3.006, 17.939], [4.355, 2.218, 17.13], [8.208, 10.1, 16.711], [0.197, 4.763, 14.317], [6.594, 2.449, 12.527], [9.694, 0.515, 15.554], [2.111, 1.43, 15.836], [6.883, 3.568, 10.827], [3.637, 6.05, 18.328], [6.391, 6.112, 16.954], [3.13, 0.967, 19.863], [4.3, 7.925, 12.852], [0.472, 8.576, 16.57], [6.761, 3.066, 16.11], [7.809, 3.886, 13.677]]}, "structure_after_r2SCAN": {"cell_angstrom": [10.5, 10.5, 30.0], "elements": "O O Si O Si Si Si O O O O Si O O O O O O O Si O Si O Si O Si Si O O Si O Si O O O O O Si O O Si O Si Si O O Si O O O O Si Si O O O Si O Si O O O O O O O O Si O Si Si O O O O O Hf O O Hf Hf Hf O O Hf O O O O O Hf O O Hf Hf Hf Hf O O O O O Hf O Hf O O O Hf O O O O O O O Hf Hf Hf Hf Hf O Hf Hf O O O O O O Hf O O Hf O O O Hf O O Hf O O O Ho O In O In O O In Ho In O O O O O O In In O O", "tags": "10101110010010010110101010010010010000111011101000000100111001110110001011212111111121122221121212111121122121122222111111212111111121111221111111111111111111111111", "positions_angstrom": [[3.651, 1.252, 10.284], [4.858, 1.587, 7.944], [4.767, 6.558, 9.846], [4.294, 5.002, 7.022], [1.598, 2.3, 12.394], [3.702, 0.478, 11.71], [3.234, 6.012, 14.846], [9.667, 4.363, 6.426], [8.791, 8.791, 8.57], [2.723, 1.209, 12.764], [9.619, 6.216, 8.089], [8.195, 3.984, 7.047], [3.737, 5.492, 10.539], [8.882, 0.385, 5.475], [7.023, 5.058, 6.691], [9.591, 3.244, 10.679], [2.601, 3.229, 6.21], [5.208, 0.827, 12.374], [8.612, 1.486, 12.266], [2.325, 1.642, 6.311], [9.131, 6.142, 15.002], [7.65, 1.052, 6.321], [3.886, 7.51, 14.867], [9.894, 7.629, 8.826], [5.718, 9.173, 13.771], [5.708, 5.776, 7.279], [1.197, 8.036, 6.55], [0.196, 5.703, 12.322], [0.794, 8.129, 8.148], [0.125, 5.529, 6.996], [5.521, 7.103, 11.223], [8.999, 10.402, 8.575], [2.305, 1.253, 7.914], [3.285, 5.855, 13.123], [0.942, 1.291, 5.568], [7.701, 0.554, 7.873], [5.988, 5.991, 8.866], [3.509, 1.893, 8.821], [3.502, 9.403, 11.648], [8.718, 7.409, 12.713], [3.608, 4.688, 11.966], [0.524, 9.231, 5.698], [3.616, 1.138, 16.219], [5.62, 0.26, 13.943], [0.571, 2.764, 13.528], [8.339, 3.732, 8.644], [9.073, 7.656, 14.329], [3.242, 3.494, 8.83], [4.696, 9.592, 7.387], [5.389, 7.23, 6.617], [7.774, 2.646, 6.268], [4.857, 0.524, 6.686], [4.173, 8.086, 7.294], [8.428, 5.625, 10.849], [3.883, 7.493, 8.788], [3.593, 0.827, 5.702], [8.314, 4.083, 10.201], [6.936, 1.139, 14.168], [9.613, 6.573, 11.608], [1.544, 5.079, 7.656], [6.196, 0.616, 5.787], [0.746, 1.482, 11.271], [5.017, 4.075, 12.469], [10.132, 7.508, 10.408], [0.556, 6.672, 5.929], [9.182, 0.544, 10.012], [2.404, 3.632, 11.882], [10.387, 0.167, 6.055], [2.803, 8.039, 6.434], [2.924, 4.26, 7.425], [9.662, 1.665, 11.056], [10.269, 0.291, 7.665], [5.112, 2.993, 21.064], [8.524, 1.317, 21.557], [6.212, 4.736, 22.457], [0.649, 8.594, 20.027], [1.937, 6.482, 23.433], [5.177, 6.428, 20.782], [6.249, 1.159, 18.901], [2.083, 6.836, 19.265], [5.764, 6.332, 18.627], [0.452, 1.904, 16.541], [2.688, 2.92, 21.594], [8.585, 8.081, 21.503], [9.622, 1.233, 23.211], [5.395, 4.242, 18.506], [8.129, 4.485, 17.678], [6.21, 1.235, 22.464], [8.408, 2.983, 23.558], [3.267, 8.234, 23.395], [7.1, 6.488, 21.838], [3.347, 8.485, 19.666], [0.775, 10.625, 17.538], [1.937, 9.979, 23.437], [4.14, 8.277, 21.563], [7.101, 2.984, 21.839], [1.719, 2.712, 19.764], [8.406, 6.478, 23.554], [1.723, 5.934, 15.341], [10.289, 3.229, 19.547], [0.595, 0.919, 19.977], [10.47, 6.229, 19.206], [9.624, 4.734, 23.198], [3.512, 10.39, 17.313], [6.731, 2.809, 17.867], [3.263, 1.231, 23.384], [0.186, 2.975, 22.495], [1.766, 8.129, 17.774], [7.1, 9.985, 21.842], [8.62, 4.809, 21.46], [2.718, 6.577, 21.485], [8.406, 9.979, 23.564], [0.185, 6.481, 22.498], [0.184, 9.979, 22.506], [6.21, 8.235, 22.465], [0.897, 4.728, 24.271], [4.104, 4.698, 21.495], [4.19, 1.205, 21.553], [5.178, 10.122, 18.461], [9.034, 4.788, 19.382], [3.604, 4.183, 17.521], [7.735, 3.042, 19.846], [9.622, 8.234, 23.207], [9.304, 8.114, 19.518], [3.265, 4.735, 23.383], [9.24, 8.722, 17.622], [8.25, 9.94, 19.938], [2.828, 9.975, 21.65], [6.2, 10.097, 16.66], [3.986, 4.838, 15.662], [7.5, 4.933, 15.566], [5.268, 9.966, 20.788], [0.897, 1.234, 24.28], [9.125, 1.325, 19.615], [6.419, 6.237, 14.243], [4.4, 0.64, 14.899], [7.986, 8.557, 15.101], [1.936, 2.98, 23.431], [0.896, 8.228, 24.278], [7.65, 6.478, 19.712], [1.888, 9.968, 19.137], [8.686, 1.547, 17.68], [5.795, 8.248, 18.331], [2.771, 4.574, 19.707], [5.925, 8.013, 15.729], [10.551, 8.293, 14.488], [6.719, 5.535, 12.36], [9.823, 3.416, 15.701], [8.954, 2.127, 14.211], [1.809, 3.096, 17.768], [4.402, 2.336, 17.01], [8.224, 10.244, 16.502], [0.282, 4.865, 14.271], [6.569, 2.51, 12.482], [9.782, 0.604, 15.385], [2.168, 1.586, 15.66], [6.896, 3.671, 10.812], [3.719, 6.221, 18.106], [6.456, 6.198, 16.779], [3.188, 1.138, 19.666], [4.32, 7.958, 12.805], [0.514, 8.814, 16.365], [6.793, 3.142, 15.934], [7.82, 3.968, 13.559]]}, "notes_on_the_results": {"known_limit": "Where our DFT code holds a lanthanide's 4f shell in the core, it uses pslibrary's PAW files with an added f projector. That projector was set by agreement with VASP, so a repeat in VASP isn't wholly independent. "}, "run_times": ["melt and quench of 2 cells with the learned potential PET-MAD, 64 runs (164 atoms): 1,989 to 6,169 s each on 4 vCPUs (AMD EPYC, Intel Xeon).", "r²SCAN relaxation in our DFT code, 128 runs (164 atoms): 141 to 1,187 s each on 16 vCPUs (AMD EPYC, Intel Xeon).", "HSE06 single point in our DFT code, 4 runs (164 atoms): 423 to 1,317 s each on 16 vCPUs (AMD EPYC, Intel Xeon)."]}